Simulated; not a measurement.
{"formula": "YAu3", "space_group": "Pmmn", "property": "relaxed structure and ground state", "method": {"name": "PBE0", "program": "dft", "in_general": "The crystal is relaxed with density functional theory in a plane-wave PAW code, using PBE0, a hybrid functional with a quarter of exact exchange, with spin. DFT starts from a learned potential's guess (PET-MAD or PET-OMat) where that lies near the starting structure, and from the starting structure too where the guess goes far. A few collinear magnetic orders are tried wherever a moment survives, and the relaxation keeps the starting symmetry unless such an order lowers it. All this is at 0 K, for perfectly ordered crystals, without zero-point energy, spin–orbit coupling, a Hubbard U or long-range dispersion forces. Here r²SCAN relaxes each crystal first and searches its magnetic orders. PBE0 then relaxes it again on a coarser k-mesh, and its energy is corrected to the usual mesh by the change that r²SCAN shows between the two. In HSE06, where we tested it, that leaves an error of about 2 meV per atom in an insulator, and up to 20 in a metal. Where both functionals give a crystal no moments and a gap of over 0.15 eV, and r²SCAN shows that the coarser mesh displaces its structure, that is corrected in the same way."}, "notes": ["PBE0 began from r²SCAN's result, and ran on a coarser k-mesh. Its energy is corrected to the usual mesh by the change that r²SCAN shows between the two, which in a metal leaves it uncertain by 5 to 20 meV per atom."], "structure": {"origin_choice": 2, "cell": {"a": 5.019, "b": 6.19, "c": 5.116}, "sites": [["Y", "2a", 0.25, 0.25, 0.1537], ["Au", "2b", 0.25, 0.75, 0.168], ["Au", "4e", 0.25, 0.5086, 0.6592]], "relaxed_in": "PBE0", "starting_structure": "a calculated one from the Materials Project", "before_relaxation": {"space_group": "Pmmn", "origin_choice": 2, "cell": {"a": 5, "b": 6.228, "c": 5.103}, "sites": [["Y", "2a", 0.25, 0.25, 0.1555], ["Au", "2b", 0.25, 0.75, 0.1691], ["Au", "4e", 0.25, 0.5077, 0.6614]]}}, "values": {"volume_Å3_per_atom": 19.87, "density_g_per_cm3": 14.21, "formation_energy_eV_per_atom": -0.718, "band_gap_eV": 0.0, "magnetic_order": "none"}, "notes_on_the_results": {"notes": ["Relaxed YAu₃: space group Pmmn, 8 atoms in the primitive cell, 19.87 Å³ per atom, 14.21 g/cm³", "Neighbours: Y has 12 Au at 2.99 to 3.10 Å [anticuboctahedron]. Au1 has 8 Au (2 at 2.92, 2 at 3.00 and 4 at 3.10 Å) and 4 Y (2 at 3.00 and 2 at 3.10 Å) [anticuboctahedron]. Au2 has 8 Au at 2.92 to 3.20 Å and 4 Y (1 at 2.99, 1 at 3.04 and 2 at 3.07 Å) [anticuboctahedron].", "Formation energy: −0.718 eV per atom, from hcp Y (space group P6_3/mmc, ferromagnetic in the lowest state that our search found in PBE0, unlike the real metal) and fcc Au (space group Fm-3m).", "Magnetism: no moments. No lower state with moments came from a search in r²SCAN.", "r²SCAN had relaxed the crystal to 19.83 Å³ per atom.", "Band gap (PBE0): none, so it is a metal."]}, "run_times": {"this_calculation": ["r²SCAN single point, 7 runs (8 atoms): from 7 s (90 k-points) to 20 s (560 k-points) on 4 vCPUs (AMD EPYC), summing to 84 s.", "r²SCAN relaxation, 2 runs (8 atoms, 5 steps): 11 s (240 k-points) and 13 s (560 k-points) on 16 vCPUs (AMD EPYC).", "PBE0 relaxation (8 atoms, 90 k-points, 4 steps): 4.1 min on 16 vCPUs (Intel Xeon).", "Together these used 77 vCPU-minutes."]}}